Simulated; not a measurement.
{"formula": "GeAsSe", "space_group": "C2/m", "property": "point defect", "of": {"defect": "Se vacancy"}, "method": {"name": "r²SCAN+rVV10 supercell at one k-point, searched from several starting structures in PBEsol, corrected for its size, and set against HSE06's band edges", "program": "VASP 6.6.1, with our DFT code for the band edges and the permittivity, and pydefect 0.10.1 for the correction", "known_error": "Seven anion vacancies' levels were 0.6 eV from measured ones on average; formation energies were 0.5 eV off for Schottky and Frenkel pairs, nearly all in halides, and a like calculation of neutral oxygen vacancies was 0.8 eV off."}, "notes": ["Charges from +2 to −2 were calculated, in a supercell of 48 atoms whose images lie 10.2 Å apart. There, at one mean-value k-point, away from Γ, VASP relaxed 14 defect structures with PBEsol, and then, with r²SCAN+rVV10, the best at each charge that the defect held. A relaxation stops, often at its first step in the second functional, once it is predicted to gain under 4 meV more in the first or 8 meV in the second, and that gain is counted. One that runs out of steps may have up to 50 meV left. The size correction (after Kumagai and Oba) uses a static permittivity of 8.3 to 14.9 by axis."], "caution": "Some of these results are doubtful; see the notes after them.", "structure": {"cell": {"a": 11.511, "b": 3.84, "c": 6.773, "beta": 93.78}, "sites": [["Ge", "4i", 0.0514, 0, 0.2916], ["As", "4i", 0.4003, 0, 0.9192], ["Se", "4i", 0.1454, 0, 0.6151]], "relaxed_in": "r²SCAN+rVV10", "starting_structure": "a calculated one from the Alexandria database"}, "values": {"host_band_gap_eV": 1.08, "stable_charges": [0, -1], "transition_levels": [{"charges": "0/-1", "above_valence_band_eV": 0.98, "below_conduction_band_eV": 0.1}], "formation_energy_with_fermi_level_at_valence_band_top_eV": {"0": 1.04, "-1": 2.02, "-2": 3.27}, "formation_energy_with_fermi_level_in_mid_gap_eV": 1.04, "growth_for_these_energies": {"favours_the_defect": "most", "chemical_potentials_from_elements_at_0_K_eV": {"Se": -0.42}, "in_equilibrium_with": ["the phases into which the crystal would decompose, in its place", "solid GeAs₂ from the Materials Project", "solid GeSe from Alexandria"]}, "opposite_growth": {"chemical_potentials_from_elements_at_0_K_eV": {"Se": -0.36}, "in_equilibrium_with": ["the phases into which the crystal would decompose, in its place", "elemental As", "solid GeSe₂ from the Materials Project"], "adds_to_formation_energy_eV": 0.06}, "unpaired_electrons": {"0": 0, "-1": 1}}, "ground_state": {"method": "r²SCAN+rVV10", "program": "our DFT code", "energy_above_hull_meV_per_atom": 59, "magnetic_order": "none"}, "notes_on_the_results": {"notes": ["Aligned by the mean electrostatic potential, HSE06's valence-band top lies 0.22 eV below r²SCAN+rVV10's, and its conduction-band bottom 0.20 eV above r²SCAN+rVV10's, whose gap is 0.66 eV with the supercell's settings. Unless it is said below, a deep level stays put while those edges move, so its depth changes by that edge's shift.", "At a charge of 0, its 2 nearest Ge (at first 2.38 Å away) move about 0.2 Å inwards. At a charge of −1, with one unpaired electron and 74% of the atoms' spin on two Ge and four As, its 2 nearest Ge (at first 2.38 Å away) move about 0.3 Å inwards.", "These energies put the crystal 36 meV per atom above its competing phases of other formulas, so it is taken as level with them, which narrows the chemical potentials' range or fixes them.", "At a charge of −2, where it isn't stable, the last carriers may be the band's own, which only so small a cell holds near the defect. The level (0/−1) lies inside r²SCAN's own conduction band, and would leave the gap if it moved with that edge to HSE06's. The level (0/−1) lies so near the conduction-band bottom that the charge −1 may not be stable.", "The remaining notes are on the crystal's structure and ground state.", "The crystal lies 59 meV per atom above another structure of this formula, a measured one (COD 1524563) in space group Pnna.", "At its size, the gap in r²SCAN+rVV10 is typically 20 to 40% too narrow, by our tests, and can be under half the real one."]}, "run_times": {"this_property": ["Our DFT code, r²SCAN single point, 2 runs (6 atoms): 5 s (60 k-points) and 12 s (288 k-points) on 4 vCPUs (AMD EPYC).", "Our DFT code, r²SCAN single point with band energies (6 atoms, 162 k-points, bands at 235 k-points): 8 s on 16 vCPUs (AMD EPYC).", "Our DFT code, r²SCAN single point with band energies, 3 runs (6 atoms): from 8 s (162 k-points, bands at 15 k-points) to 12 s (162 k-points, bands at 50 k-points) on 4 vCPUs (AMD EPYC), summing to 30 s.", "Our DFT code, HSE06 single point with band energies (6 atoms, 108 k-points, bands at 6 k-points): 99 s on 16 vCPUs (AMD EPYC).", "Our DFT code, r²SCAN DFPT Γ-point phonons, permittivity and Born charges with their ground state (6 atoms, 288 k-points, further k-points of its own for the field's response): 87 s on 16 vCPUs (AMD EPYC).", "pydefect, finite-size charge corrections, 13 runs: 2 to 3 s each on 4 vCPUs (AMD EPYC), summing to 36 s.", "Its runs, timed or not, include those on the perfect crystal, and any on an element, but not those behind its hull of competing phases."]}}